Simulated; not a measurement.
{"formula": "MgZn7O8", "space_group": "P3m1", "property": "point defect", "of": {"defect": "Mg on Zn's site", "site": ["Zn", "1b", "1/3", "2/3", 0.4987]}, "method": {"name": "DD-RSH-CAM supercell at one k-point, with the atoms held where r²SCAN left them after a search in PBEsol, and corrected for its size", "program": "VASP 6.6.1, with our DFT code for the band gap and the permittivities, and pydefect 0.10.1 for the correction", "known_error": "This sort of defect wasn't checked systematically, but donors' levels deeper than 0.1 eV were 0.4 eV from measured ones on average, and anion vacancies' 0.2 eV."}, "notes": ["An electron that might trap itself beside it wasn't sought. This Mg has no valence electron left to give once the defect's charge is 0, so at +2 the further holes are on the host's atoms, some of which may have formed a new bond. Only the nearest neighbours are listed, so longer bonds may be left out.", "In our tests on nine oxides of Zn, Cd or main-group metals, DD-RSH-CAM's gap was always wider than the measured one, by 0.7 eV on average. So this gap may be too wide, and levels may lie nearer one edge or both than is given.", "The remaining notes are on the crystal's structure and ground state.", "The gap of an oxide of Zn, Cd, In or tetravalent Sn in r²SCAN is often half the real one."], "caution": "Some of these results are doubtful; see the notes after them.", "structure": {"cell": {"a": 6.478, "c": 5.199}, "sites": [["Mg", "1a", 0, 0, 0], ["Zn", "1b", "1/3", "2/3", 0.4987], ["Zn", "3d", 0.5007, 0.4993, 0.998], ["Zn", "3d", 0.8332, 0.1668, 0.5005], ["O", "1a", 0, 0, 0.3792], ["O", "1b", "1/3", "2/3", 0.8799], ["O", "3d", 0.5001, 0.4999, 0.3796], ["O", "3d", 0.8342, 0.1658, 0.8809]], "relaxed_in": "r²SCAN", "starting_structure": "a calculated one from the Materials Project"}, "values": {"host_band_gap_eV": 4.38, "stable_charges": [2, 0], "transition_levels": [{"charges": "+2/0", "above_valence_band_eV": 0.23, "below_conduction_band_eV": 4.14}]}, "ground_state": {"method": "r²SCAN", "program": "our DFT code", "energy_above_hull_meV_per_atom": 12, "magnetic_order": "none"}, "notes_on_the_results": {"notes": ["Charges from +2 to −2 were calculated, in a supercell of 96 atoms whose images lie 10.4 Å apart. There, at one mean-value k-point, away from Γ, VASP relaxed 17 defect structures with PBEsol, and then, with r²SCAN, the best at each charge that the defect held. A relaxation stops, often at its first step in the second functional, once it is predicted to gain under 4 meV more in the first or 8 meV in the second, and that gain is counted. One that runs out of steps may have up to 50 meV left. The size correction (after Kumagai and Oba) uses a static permittivity of 8.2 to 9.1 by axis. Of three sites it is on the one that is lowest at a charge of 0, by 0.01 and 0.02 eV in PBEsol. Its other charges were started only there, and on another site its levels may differ.", "VASP then ran DD-RSH-CAM on two of the defect's structures and on the perfect cell, with the atoms held. Those are the states that were stable in r²SCAN or might become so, and the hybrid hasn't tested any other charge. The valence-band top is the perfect cell's highest level, moved by r²SCAN's step from its k-point to the true top, and the gap of 4.4 eV is DD-RSH-CAM's by our DFT code. DD-RSH-CAM's share of exact exchange falls from 100% at short range to 25% at long range, which is the inverse of the crystal's electronic permittivity, and is half way between at 0.3 Å.", "As the Fermi level rises through the gap, the defect's charge goes from +2 to 0. (+2/0) lies 0.23 eV above the valence-band top and 4.14 eV below the conduction-band bottom. It takes more than one electron at once (negative U), and there the charge +1 lies at most 0.23 eV higher (as 0 with a free hole). No negative state was found to be stable in the gap.", "Counting from the valence-band top, the study from r²SCAN's energies, in HSE06's gap of 2.8 eV, has no level in the gap.", "At a charge of 0, it has 4 O at 1.97 Å, where Zn had 4 O at 1.97 Å. At a charge of +2, it has 4 O at 1.88 to 1.96 Å, where Zn had 4 O at 1.97 Å, and lies 0.3 Å off the site, and 2 O atoms have moved 0.9 Å off their sites.", "At a charge of +2, DD-RSH-CAM leaves a force of 1.6 eV/Å, net of any in the perfect cell, on an atom, so that state might gain up to some tenths of an eV by relaxing.", "That near the valence-band top, and at so high a charge, (+2/0) may not lie in the gap at all, given the error of the correction for the cell's size."]}, "run_times": {"this_property": ["Our DFT code, r²SCAN DFPT permittivity and Born charges with their ground state (16 atoms, 150 k-points, further k-points of its own for the field's response): 2.7 min on 4 vCPUs (Intel Xeon 6975P-C).", "Our DFT code, RPA@r²SCAN dielectric matrix at one q-point with its ground state (16 atoms, 9 k-points, 788 empty bands, 150 eV screening cutoff): 42 s on 16 vCPUs (AMD EPYC).", "Our DFT code, DD-RSH-CAM single point (16 atoms, 60 k-points): 36 s on 16 vCPUs (AMD EPYC).", "Our DFT code, r²SCAN single point (16 atoms, 60 k-points): 10 s on 4 vCPUs (Intel Xeon 6975P-C).", "Our DFT code, HSE06 single point (16 atoms, 60 k-points): 25 s on 16 vCPUs (AMD EPYC).", "Our DFT code, r²SCAN single point with band energies (16 atoms, 150 k-points, bands at 4 k-points): 10 s on 4 vCPUs (AMD EPYC).", "Our DFT code, r²SCAN DFPT Γ-point phonons, permittivity and Born charges with their ground state (16 atoms, 150 k-points, further k-points of its own for the field's response): 1.8 min on 16 vCPUs (Intel Xeon).", "pydefect, finite-size charge corrections, 15 runs: 2 to 4 s each on 4 vCPUs (AMD EPYC), summing to 36 s.", "Its runs, timed or not, include those on the perfect crystal, and the semilocal search for the defect's structures."]}}